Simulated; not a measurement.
{"formula": "Pb3SnTe4", "space_group": "Pm-3m", "property": "surface energy and band edges", "of": {"face": "(2 1 0)", "terminations": ["half a plane of Pb2Te2, with PbSnTe2 at 1.44 Å beneath it as cut", "half a plane of Pb2Te2, with PbSnTe2 at 1.44 Å beneath it as cut"]}, "method": {"name": "r²SCAN+rVV10 on a slab, with HSE06 for the band edges that are marked so", "program": "dft", "known_error": "In our tests on ten faces, ionisation energies were on average 0.4 eV off in HSE06 and 0.8 in r²SCAN, and up to 1.1 and 1.7 too low (MgO), and seven faces' affinities 0.3 and 0.4 eV off on average, and up to 0.9 and 1.2; the surface energy is untested."}, "notes": ["The cut leaves half of one plane on each side, and a face that ends in a whole plane can have very different values.", "The cut breaks 9.7 Pb–Te (3.23 Å) and 3.2 Sn–Te (3.23 Å) bonds per nm², for the two new faces together.", "The slab's two sides end in the same planes, but their atoms may lie differently, so its energy and stress are their means, and any pair of numbers has one for each.", "The slab is bare and stoichiometric. A learned potential (PET-OMat) chose its cut and starting positions, from which r²SCAN+rVV10 relaxed it, with its middle held. A reconstruction may have been missed.", "The remaining notes are on the crystal's structure and ground state.", "Without spin–orbit coupling, the gap in r²SCAN+rVV10 of a compound of Pb, Bi or Po can be far wider than the real one, as it is in PbTe and Bi₂Te₃.", "With spin–orbit coupling a gap in r²SCAN+rVV10 is usually too narrow, so it needn't be nearer the real one than the gap without."], "caution": "Some of these results are doubtful; see the notes after them.", "values": {"mean_surface_energy_J_per_m2": 0.44, "ionisation_energy_eV": [4.08, 3.94], "electron_affinity_eV": [3.88, 3.73], "ionisation_energy_hse06_eV": [4.15, 4.01], "electron_affinity_hse06_eV": [3.79, 3.65], "mean_tensile_surface_stress_averaged_over_directions_N_per_m": 0.1, "outer_atoms_move_out_from_slab_middle_A": [{"Pb": -0.21, "Te": 0.04}, {"Pb": -0.19, "Te": -0.06}]}, "structure": {"cell": {"a": 6.454}, "sites": [["Pb", "3c", 0, 0.5, 0.5], ["Sn", "1a", 0, 0, 0], ["Te", "1b", 0.5, 0.5, 0.5], ["Te", "3d", 0.5, 0, 0]], "relaxed_in": "r²SCAN+rVV10", "starting_structure": "an ordered model of a disordered alloy, made by putting other elements into a structure from the Materials Project or the Crystallography Open Database and relaxing it with the learned potential PET-OMat", "slab": {"atoms": 48, "thickness_A": 17.3, "surface_cell": {"a": 6.45, "b": 14.43, "gamma": 90.0}}}, "ground_state": {"method": "r²SCAN+rVV10", "program": "dft", "energy_above_hull_meV_per_atom": 5, "magnetic_order": "none"}, "notes_on_the_results": {"notes": ["The values leave out spin–orbit coupling, which takes the crystal's gap from 0.20 to 0.00 eV, and can move both band edges. If it inverts the bands, the real face may have states that cross the gap.", "Another cut of this face gives 0.41 J/m², as the mean of its two sides."]}, "run_times": {"this_property": ["The learned potential PET-OMat, first guess at the structure, which DFT may not use (8 atoms): 8 s on 4 vCPUs (Intel Xeon).", "The learned potential PET-OMat, screening and relaxations of candidate slabs, 3 runs (at most 128 atoms): from 29 s (1 face) to 84 s (7 faces) on 16 vCPUs, summing to 2.5 min.", "r²SCAN+rVV10 single point, 12 runs (cell with vacuum): from 13 s (24 atoms, 25 k-points) to 61 s (48 atoms, 10 k-points) on 16 vCPUs (AMD EPYC), summing to 7.6 min.", "r²SCAN+rVV10 single point, 6 runs: from 9 s (8 atoms, 160 k-points) to 37 s (24 atoms, 6 k-points, cell with vacuum) on 4 vCPUs (AMD EPYC), summing to 98 s.", "r²SCAN+rVV10 relaxation in a fixed cell, 8 runs (cell with vacuum): from 13 s (16 atoms, 16 k-points, 4 steps) to 79 s (48 atoms, 8 k-points, 5 steps) on 16 vCPUs (AMD EPYC), summing to 6.5 min.", "r²SCAN+rVV10 single point with band energies, 4 runs (cell with vacuum): from 23 s (24 atoms, 25 k-points, bands at 10 k-points) to 3.7 min (48 atoms, 10 k-points, bands at 14 k-points) on 16 vCPUs, summing to 7.5 min.", "r²SCAN+rVV10 single point with band energies, 2 runs (8 atoms, bands at 1 k-point): 6 s (5×5×5 k-mesh) and 7 s (54 k-points) on 4 vCPUs (AMD EPYC).", "HSE06 single point with band energies, 4 runs (8 atoms, 54 k-points): from 15 s to 27 s (both of those: bands at 2 k-points) on 16 vCPUs (AMD EPYC), summing to 85 s.", "HSE06 single point, 4 runs (cell with vacuum): from 2.2 min (16 atoms, 9 k-points) to 39 min (32 atoms, 6 k-points) on 16 vCPUs (AMD EPYC), summing to 86 min.", "Together these used 30 vCPU-hours.", "These runs were for 4 cuts of its faces together."]}}